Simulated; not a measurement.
{"formula": "AlH3", "space_group": "R-3c", "property": "relaxed structure and ground state", "method": {"name": "revPBE", "program": "dft", "in_general": "The crystal is relaxed with density functional theory in a plane-wave PAW code, using revPBE, a GGA functional, with spin. DFT starts from a learned potential's guess (PET-MAD or PET-OMat) where that lies near the starting structure, and from the starting structure too where the guess goes far. A few collinear magnetic orders are tried wherever a moment survives, and the relaxation keeps the starting symmetry unless such an order lowers it. All this is at 0 K, for perfectly ordered crystals, without zero-point energy, spin–orbit coupling, a Hubbard U or long-range dispersion forces."}, "structure": {"cell": {"a": 4.619, "c": 11.903}, "sites": [["Al", "6b", 0, 0, 0], ["H", "18e", 0.3969, 0, 0.25]], "relaxed_in": "revPBE", "starting_structure": "a calculated one from the Materials Project", "before_relaxation": {"space_group": "R-3c", "cell": {"a": 4.407, "c": 11.711}, "sites": [["Al", "6b", 0, 0, 0], ["H", "18e", 0.3674, 0, 0.25]]}}, "values": {"volume_Å3_per_atom": 9.16, "density_g_per_cm3": 1.36, "formation_energy_eV_per_atom": 0.06, "band_gap_eV": 1.72, "least_direct_gap_eV": 1.94, "magnetic_order": "none"}, "notes_on_the_results": {"notes": ["Relaxed AlH₃: space group R-3c, 8 atoms in the primitive cell, 9.16 Å³ per atom, 1.36 g/cm³", "Neighbours: Al has 6 H at 1.73 Å [AlH₆ octahedron]. H has 2 Al at 1.73 Å (148° apart). The shortest Al–Al distance is 3.32 Å.", "Formation energy: 0.060 eV per atom, from fcc Al (space group Fm-3m) and H₂ molecules.", "Magnetism: no moments survive from a start with parallel spins.", "Band gap (revPBE): 1.72 eV, indirect, from the zone-boundary point k = (0, 0.5, 1) to Γ. The least direct gap is 1.94 eV, at Γ. Here k is in the reciprocal axes of the conventional cell."]}, "run_times": {"this_calculation": ["revPBE single point, 2 runs (8 atoms): 2 s (5×5×5 k-mesh, spin-polarised) and 4 s (8×8×8 k-mesh) on 4 vCPUs (AMD EPYC).", "revPBE relaxation (8 atoms, 5×5×5 k-mesh, 12 steps): 5 s on 4 vCPUs (AMD EPYC).", "revPBE single point with band energies, 2 runs (8 atoms, 5×5×5 k-mesh): 3 s (bands at 19 k-points) and 4 s (bands at 101 k-points) on 4 vCPUs (AMD EPYC).", "Together these used 72 vCPU-seconds."]}}